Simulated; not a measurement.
{"formula": "Li3Ho3ZrS8", "space_group": "R-3m", "property": "Bader charges", "method": {"name": "r²SCAN, with Bader's analysis of the density", "program": "our DFT code", "known_error": "In our tests on ten compounds of lanthanides with 4f in the core, our DFT code's charge on the lanthanide was 0.03 to 0.08 e higher than VASP's, and no other element's differed by more."}, "notes": ["Sites are numbered by element in the order of the structure's list, and are given only where an element's atoms differ by 0.05 e or more.", "A Bader charge is not an oxidation state: in a salt it's usually smaller, and in an alloy it also counts how the atoms share the space.", "Our own script averages the atoms' charges, and gives any maximum of the density on a bond between two like atoms of a non-metal or metalloid to those atoms.", "The remaining notes are on the crystal's structure and ground state.", "Ho is calculated as trivalent, with its 4f electrons held in the core, so their moment and levels are left out. Its PAW file is pslibrary's, regenerated with an added f projector that was set by agreement with VASP.", "The gap in r²SCAN is typically 20 to 30% too narrow, by our tests."], "structure": {"cell": {"a": 7.718, "c": 18.43}, "sites": [["Li", "9d", 0.5, 0, 0.5], ["Ho", "9e", 0.5, 0, 0], ["Zr", "3a", 0, 0, 0], ["S", "6c", 0, 0, 0.2503], ["S", "18h", 0.1588, 0.8412, 0.08]], "relaxed_in": "r²SCAN", "starting_structure": "a calculated one from the Alexandria database"}, "values": {"mean_charges_e": {"Li": 0.91, "Ho": 1.96, "Zr": 2.23, "S": -1.36}, "charges_of_unlike_sites_e": {"S1": -1.42, "S2": -1.33}, "mean_basin_volumes_Å3": {"Li": 3.9, "Ho": 14.9, "Zr": 12.3, "S": 30.9}}, "ground_state": {"method": "r²SCAN", "program": "our DFT code", "energy_above_hull_meV_per_atom": 0, "magnetic_order_without_4f_moments": "none"}, "run_times": {"this_property": ["Our DFT code, r²SCAN single point with Bader charges (15 atoms, 5×5×5 k-mesh): 21 s on 4 vCPUs (Intel Xeon)."]}}